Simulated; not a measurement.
{"formula": "Cd4OS3", "space_group": "Pmn2_1", "property": "point defect", "of": {"defect": "V on Cd's site", "site": ["Cd", "2a", 0, 0.8214, 0.4485]}, "method": {"name": "r²SCAN supercell at one k-point, searched from several starting structures in PBEsol, relaxed in VASP, given its energies by single points in our DFT code, corrected for its size, and set against HSE06's band edges", "program": "VASP 6.6.1 for the supercells' structures, with our DFT code for their energies, our DFT code for the band edges and the permittivity, and pydefect 0.10.1 for the correction", "known_error": "Twenty-nine levels of Ti to Cu, nearly all in tetrahedral semiconductors, were 0.2 eV from measured ones on average, but both in gaps of over 3.5 eV were 0.8 too high; formation energies were 0.5 eV off for Schottky and Frenkel pairs, nearly all in halides, and a like calculation of neutral oxygen vacancies was 0.8 eV off. All those tests but the oxygen vacancies' had VASP's energies for the supercells, and not our DFT code's. The cells weren't relaxed again in our DFT code, which would usually change the energies only slightly. A capture's relaxation and emission peak are more sensitive to that."}, "notes": ["Where V has a partly filled d or f shell, its levels are less sure, since r²SCAN misplaces such a shell.", "The remaining notes are on the crystal's structure and ground state.", "The gap of an oxide of Zn, Cd, In or tetravalent Sn in r²SCAN is often half the real one."], "caution": "Some of these results are doubtful; see the notes after them.", "values": {"host_band_gap_eV": 1.77, "stable_charges": [3, 2, 1, 0], "further_charges_may_be_stable": true, "transition_levels": [{"charges": "+3/+2", "above_valence_band_eV": 0.36, "below_conduction_band_eV": 1.41}, {"charges": "+2/+1", "above_valence_band_eV": 0.81, "below_conduction_band_eV": 0.96}, {"charges": "+1/0", "above_valence_band_eV": null, "below_conduction_band_eV": null}], "formation_energy_with_fermi_level_at_valence_band_top_eV": {"+3": -0.65, "+2": -0.29, "+1": 0.51, "0": null}, "formation_energy_with_fermi_level_in_mid_gap_eV": 1.4, "growth_for_these_energies": {"favours_the_defect": "most", "chemical_potentials_from_elements_at_0_K_eV": {"V": -3.16, "Cd": 0.0}, "in_equilibrium_with": ["the phases into which the crystal would decompose, in its place", "elemental Cd", "solid CdO from the Materials Project", "solid Cd₉V₄O₁₉ from the Materials Project"]}, "unpaired_electrons": {"+3": 0, "+2": 1, "+1": 2}, "capture_of_a_carrier": {"charge_before": 2, "captures": "electron", "zero_phonon_line_eV": 0.96, "relaxation_energy_eV": null, "mean_phonon_energy_meV": null, "huang_rhys_factor": null, "classical_barrier_to_nonradiative_capture_eV": null, "emission_peak_if_radiative_eV": null, "emission_width_at_300_K_eV": null}}, "structure": {"cell": {"a": 8.03, "b": 6.96, "c": 6.507}, "sites": [["Cd", "2a", 0, 0.1262, 0], ["Cd", "2a", 0, 0.8214, 0.4485], ["Cd", "4b", 0.2285, 0.6793, 0.0023], ["O", "2a", 0, 0.8263, 0.1096], ["S", "2a", 0, 0.1543, 0.6091], ["S", "4b", 0.2465, 0.3294, 0.1117]], "relaxed_in": "r²SCAN", "starting_structure": "a calculated one from the Alexandria database"}, "ground_state": {"method": "r²SCAN", "program": "our DFT code", "energy_above_hull_meV_per_atom": 37, "magnetic_order": "none"}, "notes_on_the_results": {"notes": ["Charges from +3 to −1 were calculated, in a supercell of 48 atoms whose images lie 9.5 Å apart. There, at one mean-value k-point, away from Γ, VASP relaxed 29 defect structures with PBEsol, and then, with r²SCAN, the best at each charge that the defect held. A relaxation stops, often at its first step in the second functional, once it is predicted to gain under 4 meV more in the first or 8 meV in the second, and that gain is counted. One that runs out of steps may have up to 50 meV left. The size correction (after Kumagai and Oba) uses a static permittivity of 9.5 to 10.3 by axis. Of three sites it is on the one that is lowest at a charge of +3, by 0.20 and 0.22 eV in PBEsol. Its other charges were started only there, and on another site its levels may differ.", "Aligned by the mean electrostatic potential, HSE06's valence-band top lies 0.43 eV below r²SCAN's, and its conduction-band bottom 0.21 eV above r²SCAN's, whose gap is 1.13 eV with the supercell's settings. Unless it is said below, a deep level stays put while those edges move, so its depth changes by that edge's shift.", "The formation energies and levels are from single points in our DFT code with r²SCAN, at the same k-point, on the structures that VASP relaxed: the perfect cell's and the defect's at charges of +3, +2, +1 and 0. The elements' energies are our DFT code's too, as the chemical potentials are. The structures, the spins, the orbitals that decide which states count, the band masses and the relaxation that follows a capture are VASP's. So are r²SCAN's own gap and band edges above. Any other structure's energy is VASP's, plus the two codes' difference at the nearest of those charges.", "The level (+1/0) isn't given: a further electron may well be held like the one before it, but this method can't show how deeply. It isn't known whether the defect can turn negative.", "At a charge of +3, it has 1 O at 1.65 Å and 3 S at 2.21 Å, where Cd had 1 O at 2.21 Å and 3 S at 2.53 Å, and one O atom has moved 0.8 Å towards the defect's site. At a charge of +2, with one unpaired electron and 87% of the atoms' spin on one V, it has 1 O at 1.69 Å and 3 S at 2.30 Å, where Cd had 1 O at 2.21 Å and 3 S at 2.53 Å. At a charge of +1, with two unpaired electrons and 92% of the atoms' spin on one V, it has 1 O at 1.83 Å and 3 S at 2.36 Å, where Cd had 1 O at 2.21 Å and 3 S at 2.53 Å.", "These energies put the crystal 37 meV per atom above its competing phases of other formulas, so it is taken as level with them, which narrows the chemical potentials' range or fixes them.", "At a charge of +2 the defect can capture an electron from the conduction-band bottom, which frees 0.96 eV. The energy that the atoms then give to phonons is too sensitive to the small forces that were left on the initial structure, so it isn't given, and nor is what follows from it. Any error in HSE06's gap passes into these energies. Transitions within V's own d or f shells weren't calculated.", "These further numbers aren't settled. By r²SCAN's own states, at +3, +2, +1, 0 and −1, (+1/0) lies 0.52 eV inside the conduction band.", "These numbers aren't settled, and are only for information. With the Fermi level at the valence-band top, the formation energy came out at 2.26 eV or less at a charge of 0. A bound isn't a run's energy, but that of the next charge with a weakly bound carrier added.", "O₂ is taken as no richer than at 1000 K and 1 bar, and all else is at 0 K. With the Fermi level less than 0.22 eV above the valence-band top its energy is below zero, so it would form until it had pushed the Fermi level back.", "The level (+3/+2) lies inside r²SCAN's own valence band, and would leave the gap if it moved with that edge to HSE06's. Only the nearest neighbours are listed, so longer bonds may be left out."]}, "run_times": {"this_property": ["Our DFT code, r²SCAN single point (16 atoms, 36 k-points): 18 s on 4 vCPUs (AMD EPYC).", "Our DFT code, HSE06 single point (16 atoms, 54 k-points): 3.5 min on 16 vCPUs (AMD EPYC).", "Our DFT code, r²SCAN single point with band energies (16 atoms, 54 k-points, bands at 4 k-points): 21 s on 4 vCPUs (AMD EPYC).", "Our DFT code, r²SCAN DFPT Γ-point phonons, permittivity and Born charges with their ground state (16 atoms, 72 k-points, 336-point k-mesh for the density and further k-points of its own for the field's response): 6.7 min on 16 vCPUs (AMD EPYC).", "pydefect, finite-size charge corrections, 31 runs: 2 to 3 s each on 4 vCPUs (AMD EPYC), summing to 78 s.", "Our DFT code, r²SCAN single point, 5 runs (48 atoms, 1 k-point): from 41 s to 1.9 min (spin-polarised, charged cell) on 4 vCPUs (Intel Xeon), summing to 7.5 min.", "Its runs, timed or not, include those on the perfect crystal, and any on an element, but not those behind its hull of competing phases."]}}